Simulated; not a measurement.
{"formula": "BaCuTeF", "space_group": "P4/nmm", "property": "the gap in a hybrid that is tuned to an exact condition in this crystal", "method": {"name": "an optimally tuned hybrid, starting from the crystal as relaxed in r²SCAN", "program": "Our DFT code; Quantum ESPRESSO 7.5 and the patched development version 8.0dev_s227 for the tuning; Wannier90 4.0.3", "run_in": "an optimally tuned hybrid with spin–orbit coupling", "in_general": "It is a PBE-based variant of Wing et al.'s hybrid (arXiv:2012.03278). Exact exchange has a share 1/ε∞ at long range. At short range it is tuned until removing an electron from a valence Wannier function costs its level's depth. Elements beyond Ni bring spin–orbit coupling. On 16 simple solids' measured cells, ours missed measured gaps by 0.13 eV on average, 0.4 at worst, allowing for omitted zero-point motion. Quantum ESPRESSO gives the energies, Wannier90 the function, pydefect the images' term and our DFT code the bands. Our own scripts find the share and the function's level and spread, and take spin–orbit coupling and off-mesh edges from a simpler hybrid.", "caveats": ["With r²SCAN's permittivity in place of a hybrid's, this version's gaps lay 0.1 eV under the published method's on average in 16 solids, and 0.3 eV under at most."]}, "notes": ["The crystal as relaxed in r²SCAN was calculated, with no atom moved, in a hybrid based on PBE whose share of exact exchange changes smoothly with the distance between electrons, from one value to another, and is half-way at 1.3 Å. That distance, set by a range parameter of 0.2 per bohr, is held fixed. Quantum ESPRESSO and Wannier90 tuned the share, and our DFT code gave the bands."], "structure": {"origin_choice": 2, "cell": {"a": 4.422, "c": 9.415}, "sites": [["Ba", "2c", 0.25, 0.25, 0.3433], ["Cu", "2a", 0.75, 0.25, 0], ["Te", "2c", 0.25, 0.25, 0.8401], ["F", "2b", 0.75, 0.25, 0.5]], "relaxed_in": "r²SCAN", "starting_structure": "a calculated one from the Materials Project"}, "values": {"band_gap_by_the_optimally_tuned_hybrid_in_eV": 2.2, "excess_of_the_least_direct_gap_over_the_band_gap_by_the_optimally_tuned_hybrid_in_eV": 0, "tuned_share_of_exact_exchange_at_short_range_in_%": 30.7, "spread_of_the_Wannier_function_that_it's_tuned_on_in_Å²": 3.49}, "notes_on_the_results": {"notes": ["At long range the share is 16.3%, the inverse of the electronic permittivity, which by perturbation theory in r²SCAN is 6.14, the mean of the principal values 4.63, 6.90 and 6.90.", "The share at short range was tuned on a Wannier function of the topmost isolated valence bands (11 per formula unit). Of the functions nearest to Te, which make up 72% of the levels near the valence top, it had the highest mean level in a first trial. Its centre is at Te, and its spread is 3.49 Å².", "In exact theory, taking an electron out of the highest filled level costs just that level's depth. A solid's bands are too spread out to show whether a hybrid obeys this, so it is asked of the function. In a cell of 32 atoms, with 0.37 eV added for the hole's periodic images, taking the electron out cost 0.05 eV more than the depth at a share of 27%, and within 0.01 eV of the depth at a share of 31%. A straight line through those gives the tuned share, 30.7%. An error of a tenth in the images' term would move that by 2.8 points.", "Band gap in the tuned hybrid, with spin–orbit coupling: 2.20 eV, direct, at Γ. Without the coupling the band gap is 2.42 eV."]}, "run_times": {"this_calculation": ["Our DFT code, r²SCAN DFPT permittivity and Born charges with their ground state (8 atoms, 128 k-points, further k-points of its own for the field's response): 32 s on 16 vCPUs (AMD EPYC).", "pydefect, image-charge correction: 3 s on 4 vCPUs (AMD EPYC).", "Our DFT code, PBE0 single point (8 atoms, 72 k-points): 22 s on 16 vCPUs (AMD EPYC).", "Our DFT code, range-separated hybrid single point (8 atoms, 72 k-points): 23 s on 16 vCPUs (AMD EPYC).", "Our DFT code, PBE0+SOC single point (8 atoms, 72 k-points): 4.2 min on 16 vCPUs (Intel Xeon)."]}}